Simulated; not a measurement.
{"formula": "Sc2Rh4Ir2C", "space_group": "I4/mmm", "property": "electric field gradients and quadrupole couplings", "method": {"name": "r²SCAN", "program": "dft", "known_error": "These runs use's own PAW data, which differ from the ground state's."}, "notes": ["The gradients are for atoms at rest. Vzz is the tensor's principal value of largest size. A coupling is the size of eQVzz/h, for the isotope's tabulated quadrupole moment Q (Stone, IAEA, INDC(NDS)-0833, 2021).", "Spin–orbit coupling is left out, which can move the gradients at and beside Ir. In our tests it moved some heavy elements' by next to nothing, and Bi's in Bi₂Se₃ by over half."], "caution": "Some of these results are doubtful; see the notes after them.", "structure": {"cell": {"a": 5.633, "c": 7.923}, "sites": [["Sc", "4d", 0, 0.5, 0.25], ["Rh", "8h", 0.2568, 0.2568, 0], ["Ir", "4e", 0, 0, 0.2547], ["C", "2a", 0, 0, 0]], "relaxed_in": "r²SCAN", "starting_structure": "a guess, made by putting other elements into another crystal's structure, and relaxing or resizing it with learned potentials"}, "values": {"sites": {"Sc": {"Vzz_1e21_V_per_m2": 0.84, "asymmetry": 0.0, "isotope": "45Sc", "quadrupole_coupling_size_MHz": 4.46, "highest_NQR_line_MHz": 0.956}, "Rh": {"Vzz_1e21_V_per_m2": 1.87, "asymmetry": 0.53}, "Ir": {"Vzz_1e21_V_per_m2": -10.8, "asymmetry": 0.0, "Vzz_axis": "along c (towards a neighbouring C)", "isotope": "191Ir", "quadrupole_coupling_size_MHz": 214, "highest_NQR_line_MHz": 107}, "C": {"Vzz_1e21_V_per_m2": -0.71, "asymmetry": 0.0}}}, "ground_state": {"method": "r²SCAN", "program": "dft", "energy_above_hull_meV_per_atom": 0, "magnetic_order": "none"}, "notes_on_the_results": {"notes": ["By Löwdin's projections in the DFT code, Ir's d orbitals hold 7.94 electrons, and dxy + dx²−y² − (dxz + dyz)/2 − dz² is +0.37, with z along the axis of Vzz. These counts move charge from anions to cations, so they compare only between sites with like neighbours, and to about 0.03 electron. A positive imbalance makes Vzz more positive, but uneven p orbitals, which aren't counted, often outweigh it.", "The gradient at Ir is less sure than the known error says.", "At Sc, Rh and C, a coarser mesh of k-points may change the gradient by up to a quarter, or by 0.04 × 10²¹ V/m² where it is small."]}, "run_times": {"this_property": ["r²SCAN single point with electric field gradients (9 atoms, 15×15×15 k-mesh): 63 s on 4 vCPUs (Intel Xeon).", "r²SCAN single point with electric field gradients on a coarser k-mesh as a check (9 atoms, 1,536 k-points): 38 s on 4 vCPUs (Intel Xeon).", "r²SCAN single point (9 atoms, 9×9×9 k-mesh): 21 s on 4 vCPUs (AMD EPYC).", "Together these used 8.1 vCPU-minutes."]}}